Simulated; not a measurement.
{"formula": "NiPd6Sn", "space_group": "P4/mmm", "property": "Bader charges", "method": {"name": "r²SCAN, with Bader's analysis of the density", "program": "our DFT code", "known_error": "In our tests on over 100 crystals, our DFT code's and VASP's mean charges of an element differed by 0.01 e in the median, and by about 0.3 e at most, in perchlorates, where our DFT code's match a calculation with all the electrons."}, "notes": ["Sites are numbered by element in the order of the structure's list, and are given only where an element's atoms differ by 0.05 e or more.", "A Bader charge is not an oxidation state: in a salt it's usually smaller, and in an alloy it also counts how the atoms share the space.", "Our own script averages the atoms' charges, and gives any maximum of the density on a bond between two like atoms of a non-metal or metalloid to those atoms.", "Electrons between the atoms, as in an electride, count as an atom's unless the density has a maximum there.", "The values leave out spin–orbit coupling.", "The remaining notes are on the crystal's structure and ground state.", "r²SCAN can give a metal moments that are too large, or that the real one lacks, and can choose the wrong order."], "caution": "The crystal's structure or ground state is in some doubt; see the notes after the results.", "structure": {"cell": {"a": 3.971, "c": 7.659}, "sites": [["Ni", "1a", 0, 0, 0], ["Pd", "1c", 0.5, 0.5, 0], ["Pd", "1d", 0.5, 0.5, 0.5], ["Pd", "4i", 0, 0.5, 0.2402], ["Sn", "1b", 0, 0, 0.5]], "relaxed_in": "r²SCAN", "starting_structure": "a calculated one from the Alexandria database"}, "values": {"mean_charges_e": {"Ni": 0.42, "Pd": -0.22, "Sn": 0.9}, "charges_of_unlike_sites_e": {"Pd1": -0.13, "Pd2": -0.28, "Pd3": -0.22}, "mean_basin_volumes_Å3": {"Ni": 11.4, "Pd": 15.7, "Sn": 15.2}}, "ground_state": {"method": "r²SCAN", "program": "our DFT code", "energy_above_hull_meV_per_atom": 64, "magnetic_order": "antiferromagnetic"}, "notes_on_the_results": {"notes": ["The remaining notes are on the crystal's structure and ground state.", "In its magnetic order, a distortion strains the crystal by up to 0.5% and shifts atoms by up to 0.02 Å, which is averaged out in the structure that is given."]}, "run_times": {"this_property": ["Our DFT code, r²SCAN single point with Bader charges (16 atoms, 400 k-points, spin-polarised): 2.4 min on 16 vCPUs (AMD EPYC)."]}}